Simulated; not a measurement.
{"formula": "Zr5RuSb3", "space_group": "P6_3/mcm", "property": "Mössbauer parameters", "of": {"nucleus": "99Ru"}, "method": {"name": "r²SCAN", "program": "dft", "known_error": "In our tests its isomer shifts missed 11 measured ones by 0.06 mm/s on average, of a range of 1.9."}, "notes": ["The parameters are for atoms at rest. Velocities are for the γ ray of 89.4 keV. The coupling is eQVzz, for the excited level's tabulated quadrupole moment Q of +231 mb (Stone, IAEA, INDC(NDS)-0833, 2021).", "The isomer shift is against Ru metal, from the density at the nucleus by a straight line that is fitted to the measured shifts of 11 sites. Four of those are complex ions, which we calculated in salts of our own choice. We haven't compared this nucleus's calculated couplings with measured ones.", "Spin–orbit coupling is left out, which can move the gradients at and beside Sb. In our tests it moved some heavy elements' by next to nothing, and Bi's in Bi₂Se₃ by over half."], "structure": {"cell": {"a": 8.688, "c": 5.871}, "sites": [["Zr", "4d", "1/3", "2/3", 0], ["Zr", "6g", 0.2546, 0, 0.25], ["Ru", "2b", 0, 0, 0], ["Sb", "6g", 0.6057, 0, 0.25]], "relaxed_in": "r²SCAN", "starting_structure": "a calculated one from the Materials Project"}, "values": {"sites": {"Ru": {"isomer_shift_mm_per_s": 0.32, "quadrupole_coupling_mm_per_s": -1.13, "Vzz_1e21_V_per_m2": -14.6, "asymmetry": 0, "Vzz_axis": "along c (towards a neighbouring Ru)"}}}, "ground_state": {"method": "r²SCAN", "program": "dft", "energy_above_hull_meV_per_atom": 82, "magnetic_order": "none"}, "notes_on_the_results": {"notes": ["By Löwdin's projections, Ru's d orbitals hold 7.40 electrons, and dxy + dx²−y² − (dxz + dyz)/2 − dz² is +0.04, with z along the axis of Vzz. These counts move charge from anions to cations, so they compare only between sites with like neighbours, and to about 0.03 electron. A positive imbalance makes Vzz more positive, but uneven p orbitals, which aren't counted, often outweigh it."]}, "run_times": {"this_property": ["r²SCAN single point with electric field gradients, 2 runs (18 atoms): 15 s (324 k-points) and 23 s (704 k-points) on 16 vCPUs (AMD EPYC).", "r²SCAN single point (18 atoms, 324 k-points): 17 s on 16 vCPUs (AMD EPYC).", "Together these used 15 vCPU-minutes."]}}